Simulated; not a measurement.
{"formula": "BaEuI2F2", "space_group": "P4mm", "property": "relaxed structure and formation energy", "method": {"name": "r²SCAN+rVV10", "program": "our DFT code"}, "notes": ["The values with spin–orbit coupling rest on a further run, with no atom moved and the spins started along c. All the others leave it out. In our tests on six compounds, our DFT code and VASP differed by 0.01 eV per atom on average in the coupling's effect on the formation energy.", "The hull is built from a list of measured and predicted phases of these elements, in the same method. Most of those were relaxed by a learned potential and then loosely by DFT, which in a few left the potential's cell as it was.", "A label such as I1 counts that element's sites, in the structure's order.", "Our list of phases has no other structure of this formula, so none was compared.", "r²SCAN can make the volume of a compound of divalent Eu 5% too small.", "With spin–orbit coupling a gap in r²SCAN+rVV10 is usually too narrow, so it needn't be nearer the real one than the gap without.", "r²SCAN+rVV10 can choose the wrong magnetic order, or give one to a crystal that really has none."], "caution": "Some of these results are doubtful; see the notes after them.", "structure": {"cell": {"a": 4.444, "c": 8.152}, "sites": [["Ba", "1a", 0, 0, 0], ["Eu", "1b", 0.5, 0.5, 0.33], ["I", "1a", 0, 0, 0.5032], ["I", "1b", 0.5, 0.5, 0.8128], ["F", "2c", 0.5, 0, 0.1759]], "relaxed_in": "r²SCAN+rVV10", "before_relaxation": {"source": "a calculated one from the Open Quantum Materials Database", "space_group": "P4mm", "cell": {"a": 4.228, "c": 8.7}, "sites": [["Ba", "1a", 0, 0, 0], ["Eu", "1b", 0.5, 0.5, 0.3221], ["I", "1a", 0, 0, 0.503], ["I", "1b", 0.5, 0.5, 0.8073], ["F", "2c", 0.5, 0, 0.1844]]}}, "values": {"formation_energy_eV_per_atom": -3.131, "energy_above_hull_meV_per_atom": 23, "cohesive_energy_eV_per_atom": 4.68, "band_gap_eV": 1.3, "gap_is_direct": false, "least_direct_gap_eV": 1.33, "density_g_per_cm3": 5.99, "volume_Å3_per_atom": 26.84, "magnetic_order": "ferromagnetic", "kind_of_order_is_decided_in_this_method": false, "net_moment_μB_per_formula_unit": 7.0, "formation_energy_with_spin_orbit_eV_per_atom": -3.119, "band_gap_with_spin_orbit_eV": 1.01, "dimensions_of_bonding": 3, "is_polar": true, "nearest_neighbours_Å": {"Eu–F": 2.55, "Ba–F": 2.64, "Eu–I": 3.45, "Ba–I": 3.49}, "neighbours": {"Ba": "4 F at 2.64 Å and 6 I (4 at 3.49, 1 at 4.05 and 1 at 4.10 Å)", "Eu": "4 F at 2.55 Å and 5 I (4 at 3.45 and 1 at 3.94 Å) [1 more I at 4.22 Å]", "I1": "4 Eu at 3.45 Å and 2 Ba at 4.05 and 4.10 Å", "I2": "4 Ba at 3.49 Å and 1 Eu at 3.94 Å", "F": "2 Eu at 2.55 Å and 2 Ba at 2.64 Å"}, "lowest_mixture_of_other_formulas": [{"formula": "BaIF", "space_group": "P4/nmm", "share_of_atoms": 0.5, "formation_energy_eV_per_atom": -3.238, "structure_is_from": "the Materials Project"}, {"formula": "EuIF", "space_group": "P4/nmm", "share_of_atoms": 0.5, "formation_energy_eV_per_atom": -3.071, "structure_is_by_analogy": true}], "energy_above_that_mixture_meV_per_atom": 23}, "notes_on_the_results": {"notes": ["DFT reaches this structure both by itself and after a learned potential has taken the relaxation's first steps. No distortion of lower symmetry was looked for, except any that an order of spins or orbitals brings, so the crystal may be unstable against one.", "The lowest orders that were compared lie within 1 meV per magnetic atom of each other, so in this method the crystal would order only below about 10 K, if at all, unless other pairs of spins couple more strongly.", "Through its 6 I and 4 F, Ba shares faces with 4 Ba and 4 Eu, edges with 4 Eu, and corners with 6 Ba. Through its 5 I and 4 F, Eu shares faces with 4 Ba and 4 Eu, edges with 4 Ba, and corners with 4 Eu.", "The crystal's strongest bonds, judged by their lengths, formed layers before its relaxation, and now form a three-dimensional network. A bond that joins them, Eu–I, has shortened from 4.22 to 3.94 Å.", "The formation energy is relative to bcc Ba, distorted bcc Eu (antiferromagnetic in r²SCAN+rVV10), solid I₂ and F₂ molecules.", "The magnetic order is undecided, since the lowest states are too close to rank with confidence.", "The gap depends on the order: in r²SCAN+rVV10 and on the same k-points, another state, with opposed spins and no net moment, has a gap that is 0.08 eV wider.", "The band gap is indirect, from M to Γ. Both edges of the gap belong to the majority spin. The least direct gap within one spin lies at Γ. r²SCAN puts europium's filled 4f states too high, so the real gap may be much wider than r²SCAN's."], "on_the_method": {"known_error": "On compounds with a large volume per atom in our tests, it missed measured formation enthalpies by 0.06 eV per atom and volumes by 1.7% on average. Its competing phases and elements may have used any of our builds. Put on one zero, their energies agreed within 0.13 meV per atom in nine of ten, but about one magnetic run in fifty ended in another state."}}, "run_times": {"relaxation_and_ground_state": ["The learned potential PET-OMat, first guess at the structure, which DFT may not use (6 atoms): 15 s on 4 vCPUs (AMD EPYC).", "Our DFT code, r²SCAN+rVV10 single point, 9 runs (spin-polarised): from 6 s (6 atoms, 75 k-points, light settings) to 15 s (6 atoms, 64 k-points) on 4 vCPUs, summing to 93 s.", "Our DFT code, r²SCAN+rVV10 relaxation, 4 runs (6 atoms, spin-polarised): from 12 s (75 k-points, 2 steps) to 30 s (64 k-points, 6 steps) on 4 vCPUs, summing to 78 s.", "Our DFT code, r²SCAN+rVV10 relaxation, 2 runs (spin-polarised, 2 steps): 9 s (6 atoms, 216 k-points) and 10 s (12 atoms, 108 k-points) on 16 vCPUs.", "Our DFT code, r²SCAN+rVV10 single point with band energies (6 atoms, 216 k-points, bands at 63 k-points, spin-polarised): 16 s on 16 vCPUs (Intel Xeon).", "Our DFT code, r²SCAN+rVV10 single point with band energies, 2 runs (6 atoms, spin-polarised): 10 s (75 k-points, bands at 13 k-points) and 16 s (216 k-points, bands at 25 k-points) on 4 vCPUs (AMD EPYC).", "Our DFT code, r²SCAN+rVV10+SOC single point with band energies (6 atoms, 75 k-points, bands at 13 k-points): 16 s on 4 vCPUs (AMD EPYC).", "Our DFT code, r²SCAN+rVV10+SOC single point with band energies (6 atoms, 75 k-points, with a search for the band edges over many further k-points): 5 s on 16 vCPUs (AMD EPYC).", "Together these used 26 vCPU-minutes."]}}